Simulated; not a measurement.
{"formula": "PtS", "space_group": "P4_2/mmc", "property": "an insulator's gap by GW with its levels iterated, and r²SCAN's screening held", "method": {"name": "evGW₀, starting from the crystal as relaxed in r²SCAN", "program": "VASP 6.6.1; our DFT code", "as_run": ["evGW₀, by VASP on top of our DFT code's G₀W₀, on the structure that r²SCAN relaxed in our DFT code, without spin–orbit coupling or phonons. The levels in G are iterated, while the orbitals and the screening stay r²SCAN's."], "by_quantity": ["band gap, least direct gap: evGW₀"], "in_general": "The quasiparticle levels are put back into the Green's function until they reproduce themselves, while the orbitals and the screening stay r²SCAN's. That suits s and p semiconductors, and fails where r²SCAN's bands are poor. Spin–orbit coupling and phonons are left out. On nine simple solids it missed measured gaps, with phonons' effect removed, by 0.1 eV on average and 0.4 at worst. Our DFT code calculates the first step and VASP the further cycles. Our own scripts extrapolate the first step in plane waves and k-points, add the cycles' change, and interpolate onto denser bands."}, "notes": ["evGW₀, by VASP on top of our DFT code's G₀W₀, on the structure that r²SCAN relaxed in our DFT code, without spin–orbit coupling or phonons. The levels in G are iterated, while the orbitals and the screening stay r²SCAN's.", "Spin–orbit coupling on Pt can narrow the gap by tenths of an eV or more where its p or d states form a band edge, above all a degenerate one."], "structure": {"cell": {"a": 3.495, "c": 6.112}, "sites": [["Pt", "2c", 0, 0.5, 0], ["S", "2e", 0, 0, 0.25]], "relaxed_in": "r²SCAN", "starting_structure": "a measured one from the Crystallography Open Database"}, "values": {"band_gap_by_evGW₀_in_eV": 1.54, "least_direct_gap_by_evGW₀_in_eV": 1.6}, "notes_on_the_results": {"notes": ["Band gap by evGW₀: 1.54 eV, indirect, from M to a point near k = (0.25, 0, 0.5). The least direct gap is 1.60 eV, at M. Other k-points, in another valley or along a flat band, lie so near an edge in energy that whether the gap is direct is too close to tell. In r²SCAN the conduction-band bottom lies elsewhere, at M. Here k is in the reciprocal axes of the conventional cell.", "Between the two edge states r²SCAN gives a gap of 0.89 eV, one step of GW from it gives 1.43 and evGW₀ gives 1.54.", "One step keeps only the share Z of the correction, 0.75 at the top and 0.78 at the bottom, and iterating the levels restores part of the rest.", "Convergence: the first step is our DFT code's, extrapolated in its k-mesh and basis, with a remainder that is fitted to higher cutoffs in small cells. What the cycles add to it is VASP's, on 32 k-points with the screening cut off at 100 eV. The numerical error is about ±0.09 eV, its largest part from the first step's extrapolations."], "on_the_method": {"caveats": ["The numerical error is about ±0.09 eV, its largest part from the first step's extrapolations."], "uncertainty_of_the_calculation": {"band gap": "0.09 eV"}}}, "run_times": {"this_calculation": ["Our DFT code, G₀W₀@r²SCAN quasiparticle energies with their ground state, 6 runs (4 atoms): from 7 s (8 k-points, 194 bands, 100 eV screening cutoff) to 6.4 min (8 k-points, 1,380 bands, 400 eV screening cutoff) on 4 vCPUs (AMD EPYC), summing to 13 min.", "Our DFT code, r²SCAN single point with band energies, 2 runs (4 atoms, 294 k-points): 2 s (bands at 21 k-points) and 2 s (bands at 2 k-points) on 4 vCPUs (AMD EPYC)."]}}